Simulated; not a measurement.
{"formula": "Mn5Co", "space_group": "Cmmm", "property": "surface energy and work function", "of": {"face": "(1 1 0)", "terminations": ["Mn, with Co at 0.62 Å beneath it as cut", "Mn, with Mn at 0.64 Å, Mn at 1.28 Å, Mn at 1.94 Å and Co at 2.56 Å beneath it as cut"]}, "method": {"name": "r²SCAN on a slab", "program": "dft", "known_error": "In our r²SCAN tests on four faces of Fe and Ni, work functions were 0.25 to 1.0 eV too low, and Fe's mean surface energy matched measurement; other magnets' are untested."}, "notes": ["The slab was started in the crystal's magnetic order, and no other was tried at the face.", "The surface stress is rough: in our test on one face of a metal, it went from 0.8 to 1.9 N/m with the mesh and the thickness.", "The moments are sizes, for each element's outermost atoms, however deep those lie. Each is within a sphere whose radius is about 0.4 of its atom's shortest bond, so a change in that bond at the face changes the value by that alone.", "The cut breaks 51.9 Mn–Mn (2.58 to 3.05 Å) and 23.6 Mn–Co (2.60 to 3.01 Å) bonds per nm², for the two new faces together.", "The slab's two sides differ, so its energy and stress are their means, and any pair of numbers is in the order of the terminations.", "The slab is bare and stoichiometric. A learned potential (PET-OMat) chose its cut and starting positions, from which r²SCAN relaxed it, with its middle held. A reconstruction may have been missed, and no other thickness was tried.", "The remaining notes are on the crystal's structure and ground state.", "r²SCAN puts the magnetic metals Cr, Fe and Co too low in energy beside many of their compounds, so one that has been made can seem unstable, most of all where that element is among its competing phases.", "r²SCAN can give a metal moments that are too large, or that the real one lacks, and can choose the wrong order.", "r²SCAN's large moments on Mn made several metals' volumes over 5% too large in our tests."], "caution": "The crystal's structure or ground state is in some doubt; see the notes after the results.", "values": {"mean_surface_energy_J_per_m2": 2.04, "work_function_eV": [3.89, 4.0], "mean_tensile_surface_stress_averaged_over_directions_N_per_m": 1.0, "outer_atoms_move_out_from_slab_middle_A": [{"Mn": -0.02}, {"Mn": -0.11}], "moment_within_spheres_of_topmost_atoms_μB": [{"Mn": 4.02, "Co": 1.69}, {"Mn": 4.05, "Co": 1.78}], "their_moment_within_spheres_in_the_crystal_μB": [{"Mn": 3.62, "Co": 1.78}, {"Mn": 3.61, "Co": 1.78}]}, "structure": {"cell": {"a": 4.245, "b": 9.043, "c": 4.244}, "sites": [["Mn", "2a", 0, 0, 0], ["Mn", "4i", 0, 0.3375, 0], ["Mn", "4j", 0, 0.1666, 0.5], ["Co", "2c", 0.5, 0, 0.5]], "relaxed_in": "r²SCAN", "starting_structure": "a calculated one from the Alexandria database", "slab": {"atoms": 36, "thickness_A": 11.5, "surface_cell": {"a": 4.24, "b": 9.99, "gamma": 90.0}}}, "ground_state": {"method": "r²SCAN", "program": "dft", "energy_above_hull_meV_per_atom": 52, "magnetic_order": "antiferromagnetic"}, "notes_on_the_results": {"notes": ["Another cut of this face gives 1.87 J/m².", "The remaining notes are on the crystal's structure and ground state.", "The crystal's relaxation moved far from the starting structure."]}, "run_times": {"this_property": ["The learned potential PET-OMat, first guess at the structure, which DFT may not use (12 atoms): 9 s on 4 vCPUs (Intel Xeon).", "The learned potential PET-OMat, screening and relaxations of candidate slabs, 3 runs (at most 96 atoms): from 64 s (1 face) to 3.8 min (13 faces) on 16 vCPUs, summing to 6.4 min.", "r²SCAN relaxation in a fixed cell, 4 runs (spin-polarised, cell with vacuum): from 51 s (36 atoms, 36 k-points, 5 steps) to 6.1 min (36 atoms, 36 k-points, 6 steps) on 16 vCPUs, summing to 10 min.", "r²SCAN single point, 7 runs (spin-polarised): from 19 s (12 atoms, 1,352 k-points) to 4.0 min (36 atoms, 78 k-points, cell with vacuum) on 16 vCPUs, summing to 11 min.", "Together these used 7.2 vCPU-hours.", "These runs were for 4 cuts of its faces together."]}}